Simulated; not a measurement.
{"formula": "RbAgAl2Cl8", "space_group": "P-3", "property": "electric field gradients and quadrupole couplings", "method": {"name": "r²SCAN+rVV10", "program": "dft", "known_error": "In our tests on 74 crystals, 83 quadrupole couplings of various elements lay typically 10% from the measured ones, and within 25% four times in five, though small ones can be far off."}, "notes": ["The gradients are for atoms at rest. Vzz is the tensor's principal value of largest size. A coupling is the size of eQVzz/h, for the isotope's tabulated quadrupole moment Q (Stone, IAEA, INDC(NDS)-0833, 2021). A site's number counts its element's sites in the structure's order.", "The remaining notes are on the crystal's structure and ground state.", "r²SCAN+rVV10 puts Cu's and Ag's filled d levels too high, so such a compound's gap is typically 1 to 2 eV too narrow, and can close."], "values": {"sites": {"Rb": {"Vzz_1e21_V_per_m2": 0.37, "asymmetry": 0.0, "isotope": "87Rb", "quadrupole_coupling_size_MHz": 1.2, "highest_NQR_line_MHz": 0.6}, "Ag": {"Vzz_1e21_V_per_m2": -1.13, "asymmetry": 0.0}, "Al": {"Vzz_1e21_V_per_m2": 0.033, "asymmetry": 0.0, "isotope": "27Al", "quadrupole_coupling_size_MHz": 0.117, "highest_NQR_line_MHz": 0.035}, "Cl1": {"Vzz_1e21_V_per_m2": 10.7, "asymmetry": 0.0, "Vzz_axis": "along c (towards a neighbouring Al)", "isotope": "35Cl", "quadrupole_coupling_size_MHz": 21.2, "highest_NQR_line_MHz": 10.6}, "Cl2": {"Vzz_1e21_V_per_m2": 11.6, "asymmetry": 0.19, "Vzz_axis": "towards a neighbouring Al", "isotope": "35Cl", "quadrupole_coupling_size_MHz": 22.8, "highest_NQR_line_MHz": 11.5}}}, "structure": {"cell": {"a": 6.304, "c": 9.164}, "sites": [["Rb", "1a", 0, 0, 0], ["Ag", "1b", 0, 0, 0.5], ["Al", "2d", "1/3", "2/3", 0.2473], ["Cl", "2d", "1/3", "2/3", 0.0133], ["Cl", "6g", 0.0057, 0.3451, 0.3184]], "relaxed_in": "r²SCAN+rVV10", "starting_structure": "a calculated one from the Alexandria database"}, "ground_state": {"method": "r²SCAN+rVV10", "program": "dft", "energy_above_hull_meV_per_atom": 0, "magnetic_order": "none"}, "notes_on_the_results": {"notes": ["By Löwdin's projections, Cl1's p orbital along the axis of Vzz holds 1.70 electrons, and the two across it 1.91 each on average; Cl2's p orbital along the axis of Vzz holds 1.70 electrons, and the two across it 1.90 each on average. These counts move charge from anions to cations, so they compare only between sites with like neighbours, and to about 0.03 electron. In our tests such counts followed large changes of a gradient, but not always those of about 10%."]}, "run_times": {"this_property": ["r²SCAN+rVV10 single point with electric field gradients (12 atoms, 150 k-points): 9 s on 16 vCPUs (Intel Xeon).", "r²SCAN+rVV10 single point (12 atoms, 150 k-points): 12 s on 16 vCPUs (Intel Xeon).", "Together these used 5.6 vCPU-minutes."]}}